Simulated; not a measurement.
{"material": "amorphous Al₈₆Hf₇Si₇ oxide", "nominal_atomic_percent": {"Al": 33.46, "Hf": 2.72, "O": 61.09, "Si": 2.72}, "how_its_cells_were_made": "The learned potential PET-MAD-S 1.6 cooled 6 melts of about 102 atoms (starting temperature 3000 to 3500 K) at 67 to 78 K/ps, with its pressure corrected to DFT's, to 45% of their starting temperature, and then to 300 K in a few ps. VASP, in r²SCAN+rVV10 without spin, then relaxed each glass's atoms and volume at 0 K. Springs kept the hot anions from pairing. So fast a quench leaves more disorder than a real glass has, and the composition may really crystallise or unmix.", "cell": "Number 5 of 6. One cell's values scatter about the glass's.", "atoms_in_the_cell": {"Al": 34, "Hf": 3, "O": 63, "Si": 3}, "structure": {"method": "A learned potential's quench, last relaxed in r²SCAN+rVV10 by our DFT code.", "cubic_cell_side_angstrom": 10.522, "positions_angstrom": {"Al": [[5.47, 5.93, 0.34], [4.61, 0.87, 0.84], [8.6, 6.18, 5.88], [5.64, 4.98, 6.07], [5.3, 2.26, 3.33], [7.84, 2.38, 4.37], [8.81, 2.31, 9.65], [10.44, 3.94, 8.48], [3.82, 3.51, 0.84], [7.65, 0.2, 1.87], [0.03, 9.42, 3.94], [2.33, 5.41, 9.79], [3.46, 4.36, 4.01], [1.4, 4.66, 1.65], [9.24, 2.61, 1.74], [9.88, 4.58, 3.57], [0.5, 0.61, 7.96], [1.9, 1.98, 9.9], [8.35, 7.96, 1.98], [8.67, 0.32, 6.27], [6.5, 2.06, 7.35], [7.39, 4.76, 8.36], [7.85, 5.09, 0.99], [0.83, 7.52, 1.51], [2.59, 1.16, 4.04], [7.07, 8.4, 4.32], [3.67, 6.92, 7.69], [6.7, 5.21, 3.51], [5.16, 0.06, 5.42], [10.16, 10.11, 0.17], [3.26, 1.63, 6.67], [0.11, 2.57, 5.8], [2.3, 4.44, 6.66], [1.01, 6.41, 4.54]], "Hf": [[6.86, 8.04, 7.3], [9.75, 7.17, 9.27], [7.45, 10.08, 9.47]], "O": [[2.72, 7.77, 6.56], [7.54, 1.67, 5.94], [5.66, 9.14, 8.85], [3.64, 3.39, 6.55], [0.84, 8.13, 4.97], [8.24, 1.62, 2.81], [0.18, 3.49, 2.29], [7.23, 5.31, 5.31], [0.24, 8.37, 10.51], [9.91, 1.43, 6.89], [3.52, 7.63, 9.26], [6.25, 3.84, 7.36], [3.59, 1.98, 10.39], [0.17, 7.54, 7.51], [6.18, 5.2, 1.76], [7.35, 1.56, 8.87], [2.14, 1.41, 8.16], [5.85, 0.77, 3.97], [0.68, 5.89, 2.89], [5.31, 6.48, 7.14], [9.35, 10.21, 4.84], [0.15, 2.36, 9.32], [2.15, 8.59, 1.94], [3.02, 4.36, 2.3], [3.71, 2.61, 3.98], [7.61, 9.96, 7.34], [5.12, 2.5, 1.62], [0.28, 5.42, 9.25], [3.39, 0.59, 2.33], [8.01, 8.14, 9.0], [0.67, 3.86, 6.92], [7.52, 9.36, 2.94], [7.3, 6.99, 3.25], [10.06, 8.33, 2.6], [1.29, 0.39, 0.56], [3.89, 9.87, 0.2], [9.46, 3.15, 4.65], [9.21, 1.19, 0.6], [8.2, 6.14, 7.6], [8.74, 3.66, 8.39], [5.07, 1.12, 6.93], [4.89, 5.25, 4.47], [1.65, 6.18, 0.7], [8.39, 4.65, 2.72], [10.01, 5.68, 5.04], [6.86, 5.35, 9.89], [8.49, 9.44, 0.73], [1.92, 3.73, 0.07], [6.35, 0.32, 0.65], [1.1, 9.91, 6.9], [8.53, 3.54, 0.43], [8.8, 6.63, 0.79], [8.11, 7.85, 5.68], [5.43, 7.65, 0.49], [1.62, 2.01, 5.26], [3.41, 0.29, 5.35], [2.22, 5.21, 5.04], [4.07, 5.0, 10.38], [6.49, 3.37, 3.94], [2.69, 5.47, 8.03], [1.22, 0.08, 3.23], [5.86, 8.96, 5.52], [9.77, 10.38, 9.01]], "Si": [[1.23, 8.38, 6.62], [4.57, 8.6, 10.03], [2.15, 10.18, 1.82]]}}, "density": {"method": "The volume that VASP's r²SCAN+rVV10 gave after the learned potential's quench.", "known_error": "It was 4% from the measured density (root mean square) in 45 oxide glasses and dense films.", "g_per_cm3": 3.63}, "thermal_conductivity": {"method": "Calculated by the harmonic theory of Allen and Feldman, in r²SCAN+rVV10 without spin, by our plane-wave PAW DFT code. That relaxed the cell's atoms again at its volume, to 0.003 eV/Å, and found its force constants by perturbation theory, at 500 eV and Γ. They were interpolated to 4×4×4 wavevectors, with the long-ranged forces of the Born charges. A mode's diffusivity sums its couplings to the others by the heat flux, and we gave that sum's delta function a Gaussian's standard deviation of 1.5 meV, which is four spacings of the lower half of the modes. The modes have Bose–Einstein statistics, and the structure is frozen at every temperature. Anharmonicity, the long free paths of sound waves, any electrons' heat and a film's interfaces are left out.", "known_error": "It usually reads low, and it failed its check on films. For about 55 bulk oxide glasses at room temperature, it gave a median 0.8 of the measured value, and 0.65 to 1.1 for eight in ten. About a quarter of those were measured as diffusivities, which we multiplied by our own heat capacities. For 19 oxide and nitride films the median was 0.8 too, but that range was 0.5 to 1.6, and it predicted the changes between one laboratory's films no better than assuming none. In–Zn and In–Ga–Zn oxides read 0.45 to 0.75, and no oxide of Hf or Zr could be checked. Other temperatures are nearly unchecked, and the cold values can be much lower still, as Si₃N₄'s was at 100 K.", "at_300_k_w_per_m_k": 1.24, "along_x_y_and_z_at_300_k_w_per_m_k": [1.14, 1.27, 1.32], "by_temperature_w_per_m_k": {"100 K": 0.472, "150 K": 0.749, "200 K": 0.964, "250 K": 1.12, "300 K": 1.24, "400 K": 1.4, "500 K": 1.49, "600 K": 1.54}}, "dielectric_response": {"method": "Perturbation theory in r²SCAN+rVV10 by our DFT code, on a shifted 2×2×2 mesh, with the ions' part from the harmonic modes at Γ. One soft mode can dominate that part in a cell.", "known_error": "These weren't themselves checked against measurements. In 356 oxide cells both constants were a median 2% above those of a method in VASP, whose static constant erred by about 25% against measured oxides. That one was 1.6 to 1.8 times too high for five of nine films with much La or Zr, and only 0.4 to 0.6 of the four highest measured constants, those of Nb₂O₅, SrTa₂O₆, LaLuO₃ and a bismuth borate.", "electronic_dielectric_constant": 2.86, "static_dielectric_constant": 9.4, "mean_born_charges_e": {"Al": 2.77, "Hf": 4.5, "O": -1.86, "Si": 3.29}}, "run_times": ["r²SCAN+rVV10 relaxation, perturbation theory with a field and Allen–Feldman sums in our DFT code (103 atoms): 457 s on 16 vCPUs (AMD EPYC)."]}